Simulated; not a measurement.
{"material": "amorphous SiO₂/largely crystalline HfO₂ with an oxide layer of 75% Ta and 25% Y", "family": "dipole layers between amorphous silica and largely crystalline hafnia", "design": {"dopant": "Ta", "codopant": "Y", "share": 25}, "added_cations_1e14_per_cm2": {"Ta": 5.44, "Y": 1.81}, "method": "Learned potentials made this structure. NEP89 quenched the two films, and PET-MAD relaxed them, and then, with every mass set to 25 u, melted the middle of the stack at 5000 K, held it at 3200 K for 4.5 ps, cooled it to 1400 K in 9 ps and then to 100 K, and relaxed it. r²SCAN at 500 eV (PAW, Γ point, dipole correction) then relaxed it for up to 12 steps, towards 0.12 eV/Å. Atoms tagged 0 stayed where the potentials put them, and those tagged 2 moved as one body. The undoped stacks' and crystalline oxides' values were calculated beforehand in the DFT code, with the same PAW files. A threshold shift is the vacuum step of a blank, which is the same stack with a layer of HfO₂, less this stack's.", "check_against_measurements": "This method missed its check: for six elements, differences between mean shifts were 0.32 V off, where 0.25 was allowed and predicting no change gives 0.44. That supports a large change's direction, and not its size. The other quantities are unchecked. Measured with Y alone, in other stacks: −0.14 V for 0.1 nm of its oxide, and −0.22 V for 0.7 nm (Zheng et al., IEEE Transactions on Electron Devices, 2022).", "limits": "There is no silicon channel, gate metal or fixed charge, and the layer was put at the interface by hand. The potentials have no explicit long-range electrostatics. PET-MAD's energies favour large dipoles more than r²SCAN's do, so it probably exaggerates differences between layers. The slab's free faces can set its gap. The melt's height is fixed by an assumed volume for each oxide, which the added thickness mostly repeats.", "note": "This is one small glass. Its step scatters from glass to glass by 0.6 to 1.2 V, depending on the layer, so only the mean of many is a prediction. A state's shares are as the DFT code divides it among the atoms, and another division would give other shares.", "zero_of_the_shifts": "The blank only adds HfO₂ to HfO₂, which should shift nothing, yet its vacuum step lies 0.26 ± 0.05 V from that of the stack with no layer, for an unknown cause. So the zero of these shifts is unsure by about that much, and those from the blank were mostly more negative than the measured ones. This layer's mean shift is negative from the blank and positive from the stack with no layer, so the calculation doesn't show which way it moves a threshold.", "threshold_shift_of_all_cells_V": {"mean": -0.207, "standard_error": 0.069, "cells": 126, "mean_from_the_stack_with_no_layer": 0.056}, "r2SCAN": {"vacuum_step_hafnia_less_silica_eV": -1.514, "slab_gap_eV": 4.311, "highest_filled_state_shares": {"Si": 0.0, "O": 0.95, "Hf": 0.04, "Ta": 0.0, "Y": 0.0}, "lowest_empty_state_shares": {"Si": 0.01, "O": 0.35, "Hf": 0.09, "Ta": 0.55, "Y": 0.01}, "threshold_shift_V": -0.338, "largest_force_left_eV_per_angstrom": 0.102, "dopants": {"Ta": {"effective_coordination_number": 4.97, "oxygen_bond_angstrom": 1.937, "share_of_its_oxygens_on_Si": 0.21, "share_of_its_oxygens_on_Hf": 0.66}, "Y": {"effective_coordination_number": 4.49, "oxygen_bond_angstrom": 2.234, "share_of_its_oxygens_on_Si": 0.56, "share_of_its_oxygens_on_Hf": 0.22}}, "Si_O_Si_bridges": 43, "oxygens_on_one_Si": 10, "O_O_bonds": 0}, "structure_from_the_learned_potentials": {"cell_angstrom": [10.5, 10.5, 30.0], "elements": "Si Si Si O O O O O Si O O O O O O O O O Si O Si O O O Si O O O O O Si O Si O O Si Si O Si Si Si O O O Si O O O Si O O Si O Si Si O O O O O O O O Si O O O Si Si O Si Si Hf O O Hf Hf O Hf O O O O O O Hf O Hf O Hf Hf O O Hf Hf O O O O Hf O O Hf O O O O Hf Hf Hf O Hf O O O O O Hf O O O O O Hf O Hf Hf O Hf O O O Hf O Hf O O O O O Hf O O O O O Ta O Ta Ta O O O Y O Ta O Y O O O Ta O O O O O Ta O O", "tags": "10100011001001011011010010101011010110001111011001101101000110010101100012212221222112122222121212221112112111221111212111212122111122222121112111111111111111111111111111", "positions_angstrom": [[3.91, 8.323, 12.694], [5.356, 6.507, 6.079], [5.581, 1.543, 9.381], [4.18, 5.397, 5.918], [1.628, 4.806, 5.846], [1.114, 8.47, 8.013], [1.988, 2.336, 13.465], [5.829, 4.425, 12.272], [8.049, 5.33, 6.291], [6.78, 2.412, 8.744], [3.575, 3.405, 15.356], [6.089, 2.103, 6.227], [2.906, 4.525, 8.142], [9.921, 1.884, 13.301], [0.042, 10.028, 6.214], [0.739, 3.39, 9.485], [4.486, 6.809, 12.312], [6.75, 5.894, 5.486], [2.913, 5.58, 9.351], [4.749, 9.406, 11.85], [1.043, 8.726, 6.421], [5.652, 8.015, 9.903], [2.514, 9.02, 5.862], [9.442, 9.755, 8.547], [0.135, 1.914, 9.679], [4.476, 9.098, 7.765], [2.345, 8.477, 12.4], [7.927, 3.803, 6.799], [8.936, 0.112, 15.439], [8.487, 1.21, 6.996], [0.369, 4.589, 10.478], [9.132, 1.613, 10.11], [0.017, 8.71, 9.171], [8.703, 5.509, 13.061], [3.513, 2.834, 6.205], [0.71, 2.414, 12.474], [5.785, 2.601, 12.181], [0.571, 7.324, 5.76], [4.574, 1.642, 6.578], [4.758, 7.742, 8.599], [3.359, 3.117, 13.793], [0.427, 3.966, 11.981], [6.053, 0.095, 9.861], [5.134, 2.361, 10.718], [0.358, 5.767, 6.199], [0.916, 1.465, 11.132], [10.336, 9.342, 13.182], [5.62, 6.753, 7.662], [9.351, 6.058, 8.725], [1.538, 5.7, 10.209], [9.37, 5.053, 10.008], [4.083, 9.208, 6.184], [4.064, 5.085, 10.393], [10.088, 6.029, 13.736], [9.804, 0.37, 7.418], [9.579, 7.45, 9.446], [4.896, 7.964, 5.46], [0.142, 5.61, 7.82], [4.504, 1.344, 8.183], [0.512, 9.035, 10.691], [3.275, 4.488, 12.886], [0.369, 1.413, 8.123], [4.37, 0.25, 5.76], [4.337, 5.252, 11.959], [9.456, 5.36, 5.464], [0.385, 6.81, 12.519], [3.315, 7.041, 8.765], [0.749, 8.391, 12.202], [6.037, 9.304, 10.842], [8.207, 6.273, 7.611], [3.06, 4.377, 6.519], [7.349, 2.369, 7.208], [5.504, 7.705, 15.413], [9.846, 5.239, 24.484], [6.349, 8.046, 24.539], [8.082, 10.323, 20.402], [1.099, 9.197, 24.108], [9.848, 10.489, 24.485], [8.097, 3.946, 24.113], [2.762, 9.056, 20.901], [1.098, 7.727, 22.718], [1.096, 5.203, 22.526], [2.846, 5.239, 24.48], [1.159, 1.235, 18.941], [9.874, 3.837, 20.518], [2.848, 1.363, 23.01], [0.166, 4.814, 14.73], [8.1, 9.196, 24.113], [6.345, 2.796, 24.54], [6.347, 1.36, 23.015], [1.097, 3.947, 24.108], [8.095, 2.475, 22.726], [2.799, 3.811, 20.691], [2.848, 6.613, 23.01], [8.086, 5.02, 20.283], [4.606, 10.452, 22.527], [7.298, 9.323, 18.709], [2.849, 8.049, 24.535], [4.603, 5.203, 22.528], [4.598, 3.947, 24.11], [1.347, 6.538, 19.015], [5.974, 4.15, 16.962], [1.002, 10.268, 20.362], [8.098, 7.726, 22.724], [1.348, 9.266, 15.656], [7.991, 6.676, 19.016], [8.097, 5.2, 22.53], [10.007, 7.561, 18.797], [1.055, 5.051, 20.402], [2.812, 2.438, 19.226], [4.6, 7.727, 22.722], [9.845, 1.361, 23.012], [2.775, 6.39, 20.953], [9.879, 6.338, 20.727], [1.363, 8.907, 18.815], [4.055, 3.932, 18.416], [8.097, 10.451, 22.53], [6.19, 2.818, 18.353], [6.347, 5.237, 24.487], [9.834, 1.108, 20.855], [6.477, 9.219, 16.277], [2.328, 5.242, 16.639], [1.096, 10.452, 22.526], [9.901, 2.453, 18.993], [9.851, 8.048, 24.536], [4.714, 10.456, 20.406], [4.601, 9.197, 24.11], [1.095, 2.476, 22.719], [4.52, 4.978, 20.437], [6.353, 6.273, 20.927], [8.747, 0.77, 18.622], [9.747, 9.059, 20.238], [6.349, 6.61, 23.014], [4.598, 2.477, 22.72], [9.847, 6.612, 23.012], [6.348, 10.487, 24.489], [2.849, 10.489, 24.478], [7.425, 9.288, 11.609], [2.846, 2.799, 24.534], [6.436, 1.081, 20.782], [6.207, 7.71, 19.433], [2.905, 1.088, 20.828], [9.848, 2.798, 24.537], [9.4, 8.787, 17.14], [7.496, 4.021, 14.906], [4.609, 6.733, 16.86], [10.188, 9.021, 15.251], [4.43, 8.978, 18.976], [0.56, 4.648, 16.661], [7.835, 10.249, 17.074], [4.195, 8.508, 14.256], [10.011, 5.902, 17.409], [4.655, 2.283, 13.284], [8.763, 0.464, 11.854], [4.471, 6.571, 19.255], [4.29, 4.873, 16.48], [9.908, 7.198, 14.843], [8.773, 2.331, 15.138], [4.611, 1.432, 18.879], [6.3, 9.03, 20.891], [8.127, 3.507, 18.77], [6.944, 5.323, 13.823], [6.173, 3.899, 20.151], [7.123, 7.079, 14.45], [5.16, 5.517, 14.762], [7.076, 1.505, 16.861], [10.11, 2.925, 16.791], [2.856, 7.828, 19.511], [7.183, 1.957, 12.535], [1.136, 3.791, 18.616]]}, "structure_after_r2SCAN": {"cell_angstrom": [10.5, 10.5, 30.0], "elements": "Si Si Si O O O O O Si O O O O O O O O O Si O Si O O O Si O O O O O Si O Si O O Si Si O Si Si Si O O O Si O O O Si O O Si O Si Si O O O O O O O O Si O O O Si Si O Si Si Hf O O Hf Hf O Hf O O O O O O Hf O Hf O Hf Hf O O Hf Hf O O O O Hf O O Hf O O O O Hf Hf Hf O Hf O O O O O Hf O O O O O Hf O Hf Hf O Hf O O O Hf O Hf O O O O O Hf O O O O O Ta O Ta Ta O O O Y O Ta O Y O O O Ta O O O O O Ta O O", "tags": "10100011001001011011010010101011010110001111011001101101000110010101100012212221222112122222121212221112112111221111212111212122111122222121112111111111111111111111111111", "positions_angstrom": [[3.817, 8.445, 12.624], [5.356, 6.507, 6.079], [5.578, 1.562, 9.386], [4.18, 5.397, 5.918], [1.628, 4.806, 5.846], [1.114, 8.47, 8.013], [1.958, 2.39, 13.459], [5.768, 4.541, 12.264], [8.049, 5.33, 6.291], [6.78, 2.412, 8.744], [3.468, 3.588, 15.321], [6.089, 2.103, 6.227], [2.906, 4.525, 8.142], [9.893, 1.953, 13.235], [0.042, 10.028, 6.214], [0.717, 3.404, 9.446], [4.358, 6.919, 12.244], [6.75, 5.894, 5.486], [2.899, 5.586, 9.34], [4.661, 9.493, 11.745], [1.043, 8.726, 6.421], [5.657, 8.034, 9.897], [2.514, 9.02, 5.862], [9.442, 9.755, 8.547], [0.154, 1.917, 9.676], [4.476, 9.098, 7.765], [2.258, 8.641, 12.382], [7.927, 3.803, 6.799], [8.771, 0.338, 15.288], [8.487, 1.21, 6.996], [0.357, 4.597, 10.446], [9.153, 1.622, 10.135], [0.017, 8.71, 9.171], [8.598, 5.726, 12.951], [3.513, 2.834, 6.205], [0.706, 2.452, 12.438], [5.759, 2.736, 12.204], [0.571, 7.324, 5.76], [4.574, 1.642, 6.578], [4.758, 7.742, 8.599], [3.296, 3.224, 13.772], [0.421, 4.0, 11.949], [6.099, 0.128, 9.857], [5.168, 2.387, 10.737], [0.358, 5.767, 6.199], [0.976, 1.516, 11.106], [10.226, 9.503, 13.095], [5.62, 6.753, 7.662], [9.351, 6.058, 8.725], [1.521, 5.713, 10.19], [9.349, 5.048, 9.997], [4.083, 9.208, 6.184], [4.052, 5.102, 10.379], [9.974, 6.226, 13.658], [9.804, 0.37, 7.418], [9.596, 7.443, 9.46], [4.896, 7.964, 5.46], [0.142, 5.61, 7.82], [4.504, 1.344, 8.183], [0.486, 9.129, 10.654], [3.198, 4.575, 12.844], [0.369, 1.413, 8.123], [4.37, 0.25, 5.76], [4.27, 5.345, 11.941], [9.456, 5.36, 5.464], [0.322, 6.959, 12.461], [3.315, 7.041, 8.765], [0.677, 8.536, 12.169], [6.006, 9.334, 10.83], [8.207, 6.273, 7.611], [3.06, 4.377, 6.519], [7.349, 2.369, 7.208], [5.422, 7.924, 15.334], [9.611, 5.512, 24.32], [6.114, 8.318, 24.376], [7.856, 10.588, 20.24], [0.864, 9.47, 23.945], [9.613, 10.761, 24.322], [7.862, 4.219, 23.949], [2.538, 9.333, 20.771], [0.863, 8.0, 22.554], [0.861, 5.475, 22.362], [2.612, 5.512, 24.316], [0.939, 1.512, 18.795], [9.666, 4.116, 20.354], [2.613, 1.636, 22.846], [0.037, 4.995, 14.614], [7.865, 9.468, 23.949], [6.11, 3.069, 24.377], [6.112, 1.632, 22.851], [0.862, 4.22, 23.944], [7.86, 2.748, 22.563], [2.57, 4.074, 20.546], [2.614, 6.886, 22.846], [7.854, 5.282, 20.131], [4.371, 10.725, 22.364], [7.084, 9.592, 18.546], [2.614, 8.322, 24.372], [4.368, 5.476, 22.364], [4.363, 4.219, 23.946], [1.117, 6.814, 18.868], [5.802, 4.365, 16.859], [0.765, 10.548, 20.205], [7.863, 7.999, 22.56], [1.174, 9.536, 15.604], [7.764, 6.934, 18.851], [7.862, 5.472, 22.366], [9.77, 7.812, 18.669], [0.834, 5.322, 20.25], [2.595, 2.706, 19.072], [4.365, 8.0, 22.558], [9.61, 1.633, 22.849], [2.527, 6.665, 20.798], [9.645, 6.61, 20.572], [1.131, 9.195, 18.682], [3.85, 4.234, 18.301], [7.862, 10.723, 22.366], [5.996, 3.04, 18.239], [6.112, 5.51, 24.323], [9.6, 1.381, 20.697], [6.289, 9.515, 16.114], [2.174, 5.511, 16.494], [0.861, 10.725, 22.362], [9.681, 2.723, 18.832], [9.616, 8.321, 24.372], [4.486, 10.719, 20.241], [4.366, 9.47, 23.947], [0.86, 2.748, 22.555], [4.29, 5.245, 20.281], [6.134, 6.547, 20.757], [8.549, 1.03, 18.469], [9.513, 9.329, 20.093], [6.114, 6.883, 22.85], [4.363, 2.75, 22.557], [9.612, 6.884, 22.848], [6.113, 10.76, 24.325], [2.614, 10.762, 24.315], [7.348, 9.323, 11.676], [2.611, 3.072, 24.37], [6.213, 1.358, 20.602], [5.975, 7.975, 19.257], [2.673, 1.358, 20.666], [9.613, 3.071, 24.374], [9.195, 9.022, 17.013], [7.463, 4.366, 14.945], [4.595, 6.958, 16.82], [10.036, 9.243, 15.168], [4.187, 9.26, 18.817], [0.395, 4.898, 16.559], [7.645, 10.523, 16.92], [4.1, 8.673, 14.175], [9.808, 6.138, 17.274], [4.615, 2.409, 13.289], [8.661, 0.533, 11.878], [4.225, 6.861, 19.148], [4.14, 5.125, 16.382], [9.821, 7.404, 14.762], [8.635, 2.565, 14.947], [4.382, 1.701, 18.731], [6.063, 9.299, 20.714], [7.905, 3.755, 18.648], [6.866, 5.56, 13.777], [5.951, 4.169, 20.014], [7.057, 7.308, 14.403], [5.04, 5.747, 14.669], [6.886, 1.766, 16.71], [9.91, 3.176, 16.663], [2.619, 8.113, 19.379], [7.168, 2.142, 12.638], [0.938, 4.067, 18.463]]}, "run_times": ["melt and quench of 2 cells with the learned potential PET-MAD, 64 runs (170 atoms): 2,291 to 6,774 s each on 4 vCPUs (AMD EPYC, Intel Xeon).", "r²SCAN relaxation, 128 runs (170 atoms): 118 to 1,296 s each on 16 vCPUs (AMD EPYC, Intel Xeon).", "HSE06 single point, 4 runs (170 atoms): 442 to 1,157 s each on 16 vCPUs (AMD EPYC)."]}